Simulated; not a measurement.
{"formula": "K3Sr(CO3)(PO4)", "space_group": "P2_1/m", "property": "band gap", "method": {"name": "HSE06, without phonons or spin–orbit coupling, but for the values that name the coupling", "program": "dft", "known_error": "In our tests on crystals other than halides to which it gave 4 to 6 eV, HSE06 missed 14 measured band gaps by 0.4 eV on average, nearly always too narrow, and 28 edges of absorption by as much, either way."}, "notes": ["Coordinates of k are in the reciprocal axes of the conventional cell."], "structure": {"cell": {"a": 5.603, "b": 7.459, "c": 9.993, "beta": 91.01}, "sites": [["K", "2e", 0.2426, 0.25, 0.4178], ["K", "4f", 0.2531, 0.5027, 0.7495], ["Sr", "2e", 0.7745, 0.25, 0.8778], ["C", "2e", 0.7489, 0.25, 0.5748], ["P", "2e", 0.2994, 0.25, 0.0906], ["O", "2e", 0.2083, 0.25, 0.9431], ["O", "2e", 0.5551, 0.25, 0.6436], ["O", "2e", 0.5757, 0.25, 0.0905], ["O", "2e", 0.7383, 0.25, 0.4461], ["O", "2e", 0.9536, 0.25, 0.6368], ["O", "4f", 0.2128, 0.0812, 0.1657]], "relaxed_in": "r²SCAN", "starting_structure": "a calculated one from the Materials Project"}, "values": {"band_gap_eV": 5.95, "gap_type": "indirect, but nearly direct", "valence_top_at": "zone-boundary point k = (0, 0, 0.5)", "conduction_bottom_at": "Γ", "least_direct_gap_eV": 5.96, "least_direct_gap_at": "Γ", "band_gap_with_spin_orbit_eV": 5.95}, "ground_state": {"method": "r²SCAN", "program": "dft", "energy_above_hull_meV_per_atom": 28, "band_gap_eV": 4.77, "magnetic_order": "none"}, "notes_on_the_results": {"notes": ["Spin–orbit coupling doesn't change the gap in r²SCAN on this structure, and so is taken not to change HSE06's."]}, "run_times": {"this_property": ["HSE06 single point with band energies (26 atoms, 18 k-points, bands at 6 k-points): 22 s on 16 vCPUs (Intel Xeon).", "r²SCAN+SOC single point with band energies (26 atoms, 24 k-points, with a search for the band edges over many further k-points): 30 s on 16 vCPUs (Intel Xeon).", "Together these used 14 vCPU-minutes.", "Of these, the runs added for a study of the band edges with spin–orbit coupling (methods run: r²SCAN+SOC) used 8.0 vCPU-minutes.", "A calculation may also rest on runs that weren't added for it."]}}